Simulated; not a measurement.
{"series": "Capture at the levels of v_O in fluorite CeO₂", "what_changes": "the charge", "about": "These values are gathered from the members' own records, and the series may have further members that aren't given here. A pair of members is compared in the methods that have both. The methods disagree on it if two put it in opposite orders, each by more than any stated margin, and it's otherwise too close to tell if one is within that margin. Signs are counted likewise. A percentage is null where the mean size is within the margin. Agreement between methods doesn't show that they're right.", "quantities": [{"quantity": "the level above the valence band, in eV", "methods_and_checks": ["DFT, in supercells of 120 to 224 sites, with the screened hybrid HSE06, r²SCAN with 1/ε∞ of exact exchange (DD-r²SCAN), the middle-range hybrid HISS and plain r²SCAN. Each has its own band edges and its own curves, along the line between the two charges' minima. A small v is a vacancy. HSE06's levels passed their lab check, missing 55 measured ones, mostly in Si, Ge and GaN, by 0.13 eV on average (10% of the gap), while HISS's and r²SCAN's failed it. HSE06's differences within a host missed by 0.14 eV, nearly their own mean size, its only three in oxides were about 0.4 eV too shallow, and no gate oxide or silicon nitride was checked."], "members": [{"member": "(+2/+1)", "HSE06": 2.94, "DD-r²SCAN": 3.0, "HISS": 3.01, "r²SCAN": 2.16}, {"member": "(+1/0)", "note": "Its own record has further notes.", "HSE06": 2.99, "DD-r²SCAN": 3.04, "HISS": 3.06, "r²SCAN": 2.21}], "agreement": {"margin": 0.03, "all methods": {"on_each_member's_sign": {"disagree": 0}, "on_each_pair's_order": {"disagree": 0}}, "DD-r²SCAN against HSE06": {"on_each_member's_sign": {"disagree": 0}, "on_each_pair's_order": {"disagree": 0}, "mean_difference": 0.055, "mean_absolute_difference_as_percent_of_the_mean_size": 1.9, "mean_absolute_difference_in_changes_between_members_as_percent_of_their_mean_size": 20.0}, "HISS against HSE06": {"on_each_member's_sign": {"disagree": 0}, "on_each_pair's_order": {"disagree": 0}, "mean_difference": 0.07, "mean_absolute_difference_as_percent_of_the_mean_size": 2.4, "mean_absolute_difference_in_changes_between_members_as_percent_of_their_mean_size": 0.0}, "r²SCAN against HSE06": {"on_each_member's_sign": {"disagree": 0}, "on_each_pair's_order": {"disagree": 0}, "mean_difference": -0.78, "mean_absolute_difference_as_percent_of_the_mean_size": 26.3, "mean_absolute_difference_in_changes_between_members_as_percent_of_their_mean_size": 0.0}}}, {"quantity": "the mean of the two charges' relaxation energies, in eV", "methods_and_checks": ["DFT, in supercells of 120 to 224 sites, with the screened hybrid HSE06, r²SCAN with 1/ε∞ of exact exchange (DD-r²SCAN), the middle-range hybrid HISS and plain r²SCAN. Each has its own band edges and its own curves, along the line between the two charges' minima. A small v is a vacancy. These missed their lab check: 20 in HSE06, mostly in GaN, were too large by 0.17 eV on average (53% of their mean), as an offset and not a factor, though changes within a host were good to 28%."], "members": [{"member": "(+2/+1)", "note": "DD-r²SCAN's rests on an extended curve.", "HSE06": 0.76, "DD-r²SCAN": 0.6, "HISS": 0.99, "r²SCAN": 0.2}, {"member": "(+1/0)", "note": "Its own record has further notes. HSE06's and DD-r²SCAN's rest on an extended curve.", "HSE06": 0.74, "DD-r²SCAN": 0.52, "HISS": 0.98, "r²SCAN": 0.2}], "agreement": {"margin": 0.03, "all methods": {"on_each_member's_sign": {"disagree": 0}, "on_each_pair's_order": {"agree": 0, "disagree": 0}}, "DD-r²SCAN against HSE06": {"on_each_member's_sign": {"disagree": 0}, "on_each_pair's_order": {"agree": 0, "disagree": 0}, "mean_difference": -0.19, "mean_absolute_difference_as_percent_of_the_mean_size": 25.3, "mean_absolute_difference_in_changes_between_members_as_percent_of_their_mean_size": null}, "HISS against HSE06": {"on_each_member's_sign": {"disagree": 0}, "on_each_pair's_order": {"agree": 0, "disagree": 0}, "mean_difference": 0.235, "mean_absolute_difference_as_percent_of_the_mean_size": 31.3, "mean_absolute_difference_in_changes_between_members_as_percent_of_their_mean_size": null}, "r²SCAN against HSE06": {"on_each_member's_sign": {"disagree": 0}, "on_each_pair's_order": {"agree": 0, "disagree": 0}, "mean_difference": -0.55, "mean_absolute_difference_as_percent_of_the_mean_size": 73.3, "mean_absolute_difference_in_changes_between_members_as_percent_of_their_mean_size": null}}}, {"quantity": "the classical barrier to capturing an electron, in eV, where the level is in the gap and the curves give one under 2.5", "methods_and_checks": ["DFT, in supercells of 120 to 224 sites, with the screened hybrid HSE06, r²SCAN with 1/ε∞ of exact exchange (DD-r²SCAN), the middle-range hybrid HISS and plain r²SCAN. Each has its own band edges and its own curves, along the line between the two charges' minima. A small v is a vacancy. These missed their lab check: half of 16 in HSE06 were 0.12 to 2.3 eV where the measured activation energy is under 0.09, so a high one doesn't show that the real capture is slow."], "members": [{"member": "(+2/+1)", "note": "DD-r²SCAN's and HISS's rest on an extended curve.", "HSE06": 0.0, "DD-r²SCAN": 0.01, "HISS": 0.02, "r²SCAN": 0.02}, {"member": "(+1/0)", "note": "Its own record has further notes. HSE06's, DD-r²SCAN's and HISS's rest on an extended curve.", "HSE06": 0.0, "DD-r²SCAN": 0.0, "HISS": 0.02, "r²SCAN": 0.04}], "agreement": {"margin": 0.03, "all methods": {"on_each_member's_sign": {"agree": 0, "disagree": 0}, "on_each_pair's_order": {"agree": 0, "disagree": 0}}, "DD-r²SCAN against HSE06": {"on_each_member's_sign": {"agree": 0, "disagree": 0}, "on_each_pair's_order": {"agree": 0, "disagree": 0}, "mean_difference": 0.005, "mean_absolute_difference_as_percent_of_the_mean_size": null, "mean_absolute_difference_in_changes_between_members_as_percent_of_their_mean_size": null}, "HISS against HSE06": {"on_each_member's_sign": {"agree": 0, "disagree": 0}, "on_each_pair's_order": {"agree": 0, "disagree": 0}, "mean_difference": 0.02, "mean_absolute_difference_as_percent_of_the_mean_size": null, "mean_absolute_difference_in_changes_between_members_as_percent_of_their_mean_size": null}, "r²SCAN against HSE06": {"on_each_member's_sign": {"agree": 0, "disagree": 0}, "on_each_pair's_order": {"agree": 0, "disagree": 0}, "mean_difference": 0.03, "mean_absolute_difference_as_percent_of_the_mean_size": null, "mean_absolute_difference_in_changes_between_members_as_percent_of_their_mean_size": null}}}, {"quantity": "the classical barrier to capturing a hole, in eV, where the level is in the gap and the curves give one under 2.5", "methods_and_checks": ["DFT, in supercells of 120 to 224 sites, with the screened hybrid HSE06, r²SCAN with 1/ε∞ of exact exchange (DD-r²SCAN), the middle-range hybrid HISS and plain r²SCAN. Each has its own band edges and its own curves, along the line between the two charges' minima. A small v is a vacancy. These missed their lab check: half of 16 in HSE06 were 0.12 to 2.3 eV where the measured activation energy is under 0.09, so a high one doesn't show that the real capture is slow."], "members": [{"member": "(+2/+1)"}, {"member": "(+1/0)", "note": "Its own record has further notes. HSE06's and HISS's rest on an extended curve."}]}]}